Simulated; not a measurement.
{"formula": "Mg6VO8", "space_group": "Fm-3m", "property": "magnetic ordering temperature, exchange couplings and magnons", "method": {"name": "r²SCAN+U (U = 1 eV on V) fit to collinear orders' energies, with a classical Monte Carlo", "program": "The DFT code and UppASD 6.0.2", "known_error": "On oxides and fluorides with a U it was mostly too low, and came within a quarter of the measured ordering temperature for 7 of 9 in our first test but only 1 of 11 in a second, where it gave 0.1 to 2 times the measured one, and it was far too high for a ferromagnetic iodide."}, "notes": ["These values belong to the calculated collinear order, which may well not be the real one, and another order would have others.", "The couplings are from the energies of collinear orders, with the relaxed crystal held. 14 runs were made, in cells of up to 45 atoms. The k-meshes have 64 to 108 points.", "The Curie–Weiss temperature is much rougher than an ordering temperature, and can have the wrong sign where couplings compete.", "A coupling's neighbours are the number of such pairs that an atom of its first site has, on average.", "With the same couplings, quantum spins S would have mean-field and Curie–Weiss temperatures (S + 1)/S times as large as these classical ones.", "With a U the couplings and magnons may still be too strong. Classical spins order too low, which can hide that in the temperature.", "The remaining notes are on the crystal's structure and ground state.", "r²SCAN+U can choose the wrong magnetic order, or give one to a crystal that really has none.", "A U can give moments to a compound with one d electron that really has none, as it does the metal SrVO₃, and VO₂, whose ions really pair."], "caution": "The crystal's structure or ground state is in some doubt; see the notes after the results.", "structure": {"cell": {"a": 8.399}, "sites": [["Mg", "24d", 0, 0.25, 0.25], ["V", "4a", 0, 0, 0], ["O", "8c", 0.25, 0.25, 0.25], ["O", "24e", 0.2305, 0, 0]], "relaxed_in": "r²SCAN+U (U = 1 eV on V)", "starting_structure": "a calculated one from the Alexandria database"}, "values": {"curie_temperature_K": 1.4, "mean_field_temperature_K": 2.0, "curie_weiss_temperature_K": 2.0, "model_keeps_the_order": true, "magnon_bandwidth_meV": 2.7, "spin_wave_stiffness_meV_Å2": 4.1, "exchange_stiffness_pJ_per_m": 0.01, "mean_spins_with_what_they_induce_μB": {"V": 1.0}, "chief_couplings": [{"pair": "V–V", "distance_Å": 5.94, "neighbours": 8, "J_meV": 0.08}, {"pair": "V–V", "distance_Å": 5.94, "neighbours": 2, "J_meV": -0.07}, {"pair": "V–V", "distance_Å": 5.94, "neighbours": 2, "J_meV": -0.01}, {"pair": "V–V", "distance_Å": 8.39, "neighbours": 4, "J_meV": 0.0}]}, "ground_state": {"method": "r²SCAN+U", "program": "dft", "energy_above_hull_meV_per_atom": 25, "magnetic_order": "ferromagnetic", "kind_of_order_is_decided_in_this_method": false}, "notes_on_the_results": {"notes": ["They are fitted to E = −Σ J e·e over pairs of unit vectors, so a positive J favours parallel spins. There are 5 couplings, out to 8.4 Å, which take in those of longer bonds. Of the couplings, 1 is too small to tell from none, and taken as none. The fit misses the energies by 0.00 meV per spin, where those energies span 0.68 meV per spin. Its orbitals' filling has less symmetry than its atoms, so pairs that only the atoms' symmetry relates have couplings of their own, and the spins' order is given its best orientation to the orbitals. The model keeps that filling at every temperature.", "All of one atom's couplings add up to: V +0.52 meV.", "In the model this order is stable against every small turn, so no spiral, canting or other order lies lower.", "The magnons are from linear spin-wave theory without anisotropy. Their stiffness is the geometric mean of three principal values that run from 1.1 to 12 meV Å².", "The remaining notes are on the crystal's structure and ground state.", "The magnetic order is undecided, since the lowest states are too close to rank with confidence.", "The gap depends on the order: in r²SCAN+U and on the same k-points, another state, with opposed spins and no net moment, has a gap that is 0.26 eV wider."]}, "run_times": {"this_property": ["r²SCAN+U single point, 14 runs (spin-polarised): from 17 s (30 atoms, 96 k-points) to 53 s (30 atoms, 108 k-points) on 16 vCPUs (Intel Xeon), summing to 7.8 min.", "UppASD, classical Heisenberg Monte Carlo temperature scan with the model's ground state and spin waves (1 spin and 8 couplings per cell, supercells of some thousands of spins): 19 s on 16 vCPUs (Intel Xeon).", "Together these used 2.2 vCPU-hours."]}}